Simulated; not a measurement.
{"formula": "La5CuZn4", "space_group": "P4/mmm", "property": "orbital make-up of the electronic states", "method": {"name": "r²SCAN, with Löwdin's projections of the states", "program": "our DFT code", "known_error": "In our tests on 61 crystals, our DFT code and VASP agreed within 0.05 eV on a centre and 1 point on a share nine times in ten, but another choice of orbitals often changes a share by 10 to 60% of itself, and typically moves a centre by 0.1 eV, or by 0.3 for an early metal's d and 0.7 for a metal's p."}, "notes": ["Our DFT code projects the states on free atoms' orbitals, made orthogonal by Löwdin's method, and our own script averages over energy, so counts and shares are approximate.", "A shell's centre is the mean energy of the middle 80% of its filled states, over all its element's atoms, and its marks are the means around their 10% and 90% points. Its count includes its share of the bonds, so a formally empty shell has one too.", "In our tests against measurement (in arXiv:1505.05245 and arXiv:2007.11150), r²SCAN put the d states of Zn and Cd 1.6 to 3.2 eV too high.", "Energies are from the Fermi level, and states are counted down to −12 eV, or −17 for La 5d and Zn 3d. A shell may have gaps between its marks, so its centre is a mean and needn't be a level. Weight in a distant band can pull a mark far out, and the centre too.", "Densities of states are of both spins, and are converged to about 5%, except beside narrow peaks and in dips. Those at the Fermi level are averaged over about 0.1 eV, so beside a steep edge they take in its tail.", "The rest of the states lies in shells that aren't named, such as most elements' outer s, or in no orbital, as between the atoms. Most metals' empty p shells aren't projected on, so their neighbours' counts and shares take in part of that weight.", "The d shell of La is wide enough to take in part of the neighbours' states, so its weight in the filled states and at the Fermi level can be too high.", "The f shell of La is empty in the free atom, so its count is mixed in from other states, and its weight in the filled states and at the Fermi level depends much on the projection."], "values": {"filled_shells": {"La 5d": {"electrons_per_atom": 2.6, "centre_eV": -1.63, "lower_mark_eV": -4.2, "upper_mark_eV": -0.2}, "La 4f": {"electrons_per_atom": 0.2, "centre_eV": -1.03, "lower_mark_eV": -3.8, "upper_mark_eV": -0.1}, "Cu 3d": {"electrons_per_atom": 9.7, "centre_eV": -2.99, "lower_mark_eV": -3.2, "upper_mark_eV": -2.7}, "Zn 3d": {"electrons_per_atom": 9.9, "centre_eV": -7.19, "lower_mark_eV": -7.3, "upper_mark_eV": -7.1}}, "states_at_the_fermi_level_per_eV_per_atom": 0.94, "mean_states_per_eV_per_atom_in_ranges_from_the_fermi_level": {"−1.5 to 0 eV": 0.8, "−0.3 to 0 eV": 0.86, "0 to 0.3 eV": 1.07, "0 to 1.5 eV": 1.06}, "shares_at_the_fermi_level_percent": {"La 5d": 75, "La 4f": 7, "Cu 3d": 2, "Zn 3d": 1, "the rest": 16}, "states_at_the_fermi_level_per_eV_per_atom_of_its_element": {"La 5d": 1.4, "La 4f": 0.13, "Cu 3d": 0.16, "Zn 3d": 0.019}}, "structure": {"cell": {"a": 3.74, "c": 18.585}, "sites": [["La", "1a", 0, 0, 0], ["La", "2g", 0, 0, 0.202], ["La", "2g", 0, 0, 0.4042], ["Cu", "1d", 0.5, 0.5, 0.5], ["Zn", "2h", 0.5, 0.5, 0.1009], ["Zn", "2h", 0.5, 0.5, 0.3022]], "relaxed_in": "r²SCAN", "starting_structure": "a calculated one from the Alexandria database"}, "ground_state": {"method": "r²SCAN", "program": "our DFT code", "energy_above_hull_meV_per_atom": 11, "magnetic_order": "none"}, "notes_on_the_results": {"notes": ["Within 1.5 eV of the Fermi level the density of states, per eV and atom and averaged over about 0.1 eV, is highest (1.99) at +1.25 eV. Within 1.5 eV of the Fermi level it is lowest (0.37) at +0.70 eV."]}, "run_times": {"this_property": ["Our DFT code, r²SCAN single point with density of states (10 atoms, 300 k-points, 1,296-point k-mesh for the density of states): 26 s on 16 vCPUs (AMD EPYC)."]}}